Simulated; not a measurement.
{"formula": "BaCo2B2", "space_group": "I4/mmm", "property": "plasma frequency and Fermi velocity", "method": {"name": "r²SCAN", "program": "The DFT code and BoltzTraP2 26.3.1", "known_error": "In our tests on 28 metals, its plasma frequencies missed the measured ones by 13% in the median and were mostly too high, most of all in the magnets Fe and FeSn, at 1.7 and 2.6 times the measured."}, "notes": ["BoltzTraP2 interpolated the bands from 244 irreducible k-points. The sums over the Fermi surface are at 300 K, without spin–orbit coupling. The plasma frequency is Drude's, unscreened. All electrons are taken to have one mean free path λ, which isn't calculated. Correlations that make electrons heavier are left out.", "The remaining notes are on the crystal's structure and ground state.", "r²SCAN puts the magnetic metals Cr, Fe and Co too low in energy beside many of their compounds, so one that has been made can seem unstable, most of all where that element is among its competing phases."], "values": {"plasma_frequency_eV": 3.06, "rms_fermi_velocity_1e5_m_per_s": 3.96, "resistivity_times_mean_free_path_1e-16_ohm_m2": 21.9, "lowest_plasma_frequency_eV": 2.57, "highest_plasma_frequency_eV": 3.28, "resistivity_times_mean_free_path_along_best_axis_1e-16_ohm_m2": 18.6, "resistivity_times_mean_free_path_along_worst_axis_1e-16_ohm_m2": 33.9}, "structure": {"cell": {"a": 3.624, "c": 11.366}, "sites": [["Ba", "2a", 0, 0, 0], ["Co", "4d", 0, 0.5, 0.25], ["B", "4e", 0, 0, 0.3138]], "relaxed_in": "r²SCAN", "starting_structure": "a calculated one from the Alexandria database"}, "ground_state": {"method": "r²SCAN", "program": "dft", "energy_above_hull_meV_per_atom": 12, "magnetic_order": "none"}, "notes_on_the_results": {"notes": ["The plasma frequency is 3.28 eV in the ab plane and 2.57 along c, with a root mean square of 3.06. On their own k-mesh, these sums have 0.34 states per eV and atom at the Fermi level.", "The resistivity times λ is 18.6 × 10⁻¹⁶ Ω m² in the ab plane and 33.9 along c, with a harmonic mean of 21.9."]}, "run_times": {"this_property": ["r²SCAN single point with band energies, 3 runs (5 atoms, 576 k-points): from 8 s (bands at 100 k-points) to 13 s (bands at 320 k-points) on 4 vCPUs (AMD EPYC), summing to 30 s.", "BoltzTraP2, band interpolation and Boltzmann transport, 2 runs (5 atoms, 4 bands): 3 s (100 irreducible k-points) and 4 s (244 irreducible k-points) on 4 vCPUs (AMD EPYC).", "Together these used 2.5 vCPU-minutes."]}}